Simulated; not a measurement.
{"formula": "Tl5Se2Cl", "space_group": "P4/ncc", "property": "refractive index and optical absorption", "method": {"name": "r²SCAN+rVV10 by independent particles, moved to HSE06's gap, without excitons, local fields, phonons or spin–orbit coupling", "program": "dft", "known_error": "In our tests on 54 crystals with direct gaps over 1.2 eV, it missed the refractive index measured below the gap by 3% on average, while Abbe numbers were about a quarter too high, and absorption near the edge was often only half the measured."}, "notes": ["If p, d or f levels of Tl form a band edge, spin–orbit coupling mixes them, which can brighten a weak or forbidden transition, though not one that parity forbids, and can shrink the spread between polarisations.", "In our tests on five halides of Tl or Pb, HSE06's gap with the coupling was 0.4 to 1.0 eV narrower than the measured one.", "The remaining notes are on the crystal's structure and ground state.", "Without spin–orbit coupling, a narrow gap in r²SCAN+rVV10 of a compound of Sb, Te, Hg or Tl can be too wide as well as too narrow.", "With spin–orbit coupling a gap in r²SCAN+rVV10 is usually too narrow, so it needn't be nearer the real one than the gap without."], "caution": "Some of these results are doubtful; see the notes after them.", "values": {"refractive_index_at_long_wavelengths": 3.34, "electronic_permittivity": 11.2, "refractive_index_at_589_nm": 4.26, "refractive_index_at_589_nm_by_polarisation": {"across c": 4.23, "along c": 4.31}, "birefringence_at_long_wavelengths": 0.025, "birefringence_at_589_nm": 0.088, "abbe_number": null, "onset_of_direct_absorption_at_1_per_μm_eV": 1.04, "onset_above_band_gap_eV": 0.33, "onset_of_direct_absorption_at_10_per_μm_eV": 2.02, "direct_absorption_at_589_nm_per_μm": 12, "efficiency_of_an_ideal_solar_cell_0.5_μm_thick_by_direct_absorption_percent": 16.1}, "structure": {"origin_choice": 2, "cell": {"a": 8.562, "c": 12.789}, "sites": [["Tl", "4c", 0.25, 0.25, 0.202], ["Tl", "16g", 0.0866, 0.6187, 0.1025], ["Se", "8f", 0.0913, 0.9087, 0.25], ["Cl", "4c", 0.25, 0.25, 0.4505]], "relaxed_in": "r²SCAN+rVV10", "starting_structure": "a calculated one from the Materials Project"}, "ground_state": {"method": "r²SCAN+rVV10", "program": "dft", "energy_above_hull_meV_per_atom": 0, "magnetic_order": "none"}, "notes_on_the_results": {"notes": ["Every transition is moved up by 0.15 eV, which makes the least direct gap 0.71 eV, as in HSE06. That is also its band gap.", "The transition across r²SCAN+rVV10's least direct gap, at Γ, is forbidden or nearly so: its Kane energy 2|p|²/m is under 0.01 eV. The first transition at that point whose mean Kane energy is 1 eV or more lies 0.36 eV higher.", "Direct absorption that is under 1 per μm, but can still matter in a thick piece, begins at the least direct gap of 0.71 eV.", "Some polarisation reaches 1 per μm at 1.02 eV, and at 1.48 eV all of them do, a spread of 0.46 eV. By axis, it is first reached at 1.48 eV across c and 1.02 eV along c.", "Up to 8 eV, the mean ε₂, smoothed by 0.1 eV, has a peak of 19 at 3.1 eV.", "Light of 589 nm lies above the direct gap, so the index there is the real part of a complex one, which we haven't tested and which can change fast with the wavelength. The mean index rises by 0.4828 from 656 to 486 nm, for an Abbe number of 6.8, which doesn't count, since the crystal absorbs at or near those wavelengths.", "Sunlight (AM1.5G) offers 60.2 mA/cm² above the band gap of 0.71 eV, of which a film 500 nm thick on a mirror, with no reflection at its front, absorbs 41.3. With only the radiative loss of a perfect absorber with that gap, a film's efficiency would be 16.1%.", "Spin–orbit coupling, which is left out, narrows the least direct gap by 0.15 eV, and may move the onsets by as much.", "The onsets share the error of HSE06's gap. In our tests on 27 semiconductors to which it gave under 1 eV, HSE06 missed the measured gap by 0.2 eV on average.", "The remaining notes are on the crystal's structure and ground state.", "Learned potentials relaxed some other structures of this formula and put them higher, and DFT didn't calculate them, so one may still be lower.", "The ground state's band edges weren't searched for again with spin–orbit coupling, so its gap with that may be too wide."]}, "run_times": {"this_property": ["HSE06 single point with band energies (32 atoms, 8 k-points, bands at 4 k-points): 51 s on 32 vCPUs (AMD EPYC).", "r²SCAN+rVV10 single point with independent-particle optics (32 atoms, 36 k-points, 18-point k-mesh for the optics, 372 bands, k·p interpolation between the k-points): 72 s on 16 vCPUs (AMD EPYC).", "r²SCAN+rVV10 single point with independent-particle optics (32 atoms, 36 k-points, 1 k-point for the optics, 50 empty bands): 32 s on 16 vCPUs (AMD EPYC).", "Together these used 55 vCPU-minutes."]}}